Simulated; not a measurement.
{"step": "Rh(Me-amd)(CO)* → Rh(Me-amd)* + CO*", "abbreviations": {"Me-amd": "N,N'-dimethylacetamidinate, C4H9N2"}, "face": "Rh(111)", "about": "Part of a network of reactions for the thermal atomic layer deposition of Rh on itself. The slab was cut from the crystal at rev-vdW-DF2's lattice (a = 3.811 Å), and is 6.6 Å thick, with its lowest 50% of atoms held. In rev-vdW-DF2's tests of this slab with Cl, CO and an adatom, a finer k-mesh than the energies' moved an energy of adsorption by up to 0.01 eV (0.6%), a wider cell (where the site was the same) by 0.04 eV (2.1%), and more held layers by 0.06 eV (3.0%), where the percentages are of those energies' mean size. The clean slab has no moment in rev-vdW-DF2, but r²SCAN+rVV10 has a magnetic state that is 3 meV an atom lower, which isn't used.", "method": "Plane-wave PAW DFT in our DFT code. rev-vdW-DF2 made the structures and vibrations, from starts that learned potentials proposed, and r²SCAN+rVV10, optB88-vdW and RPBE are single points on those structures. optB88-vdW is close kin to rev-vdW-DF2, so their agreement shows little, and RPBE has no dispersion, so it binds large fragments too weakly. A star marks what is adsorbed. Each fragment is alone in its cell on a clean face, where a film that grows is crowded and rough. Energies are electronic, with no zero-point energy unless they say so. The slab is Rh64, with its lowest 32 atoms held, in a cell of 1.01 nm² by 25 Å, with a dipole correction. Its k-mesh is 2×2 shifted for structures and 3×3 shifted for energies, which are extrapolated from a Gaussian smearing of 0.2 eV. Each energy had a search for lower electronic states. rev-vdW-DF2's also tested for a magnet, and the other methods have spin only where it found one. Wavenumbers are with the slab held still, so by the reduced mass the stretch of a bond to one of its atoms is too low, by up to about half where that atom is much the lighter. Reactants and products are each at their lowest found, and apart, from runs that aren't among those timed here. Atoms count as bonded within 1.22 times the sum of their covalent radii plus 0.1 Å, and hollows of different stacking aren't told apart.", "search": "The learned potential PET-MAD began 18 scans and 40 guesses with the bonds half made, and refined the lowest, which it also tried at 24 other places. Another learned potential climbed from 32 copies of the lowest tops. DFT tried 4 of the lowest paths, and a lower one may exist. Moves between sites and conformers are taken to be faster than the step. One calculator jumped between all these structures, which is the likely cause of any warning on its trajectory's energy.", "known_errors": ["Against 15 barriers of small molecules on Ru, Rh, Ir and NiAl, derived from measurements (three are those of functionals that match molecular beams, one of them RPBE), the mean absolute error was 0.41 eV (46% of the mean size) in rev-vdW-DF2, 0.50 (55%) in r²SCAN+rVV10, 0.35 (39%) in optB88-vdW and 0.16 (18%) in RPBE. On average rev-vdW-DF2 put the 7 from the gas 0.56 eV (77%) too low, the 5 splittings on the surface 0.29 eV (31%) too low and the 3 recombinations 0.28 eV (22%) too high. In rev-vdW-DF2, 29 differences between them of over 0.2 eV (0.87 on average) were 58% off, and 86% had the right sign. So rev-vdW-DF2 missed our pass mark (0.2 eV and 25%, with differences under 50% off and 85% right in sign). RPBE met it. Trends between faces are barely tested. No measured case had a halogen, a precursor or a large ligand, or was on Mo or a silicide.", "In all 26 whole reactions that were checked against tabulated enthalpies (of metal halides, carbonyls and RuO₄), all four methods put the way from the gaseous precursor to the film too far uphill, by a mean 1.6 to 1.9 eV a molecule (47% to 57% of the mean size). Their spread doesn't show this error, and how it's shared among the steps is unknown.", "A random 162 steps were searched again on PET-MAD alone, about three times as hard and from another seed. In rev-vdW-DF2 its top was over 0.1 eV lower (about 14% of a typical barrier) in 24, and that much higher in 11. Only 10 of the lower ones were converged saddles that lead to the products, and those were at most 0.5 eV lower.", "As a test of the program alone, VASP made r²SCAN+rVV10 single points on the same structures for 1099 steps of smaller fragments without spin. Its barriers differed from our DFT code's by a mean 0.004 eV (0.6% of their mean size), and by at most 0.03."], "outcome": "The top is a saddle that was converged on DFT's forces, with a negative curvature along its mode. DFT relaxations from its two sides gave the structures before and after it. Those could stop at 0.05 eV/Å, so either may be a shelf and no true minimum.", "top_above_the_reactants_eV": {"rev-vdW-DF2": 0.42, "r²SCAN+rVV10": 0.41, "optB88-vdW": 0.47, "RPBE": 0.59, "range": "0.18 eV, 38% of their mean size (0.06 eV without RPBE)"}, "reaction_energy_eV": {"rev-vdW-DF2": 0.6, "r²SCAN+rVV10": 0.64, "optB88-vdW": 0.65, "RPBE": 0.67, "range": "0.07 eV, 11% of their mean size (0.05 eV without RPBE)", "signs": "agree"}, "rates": {"about": "By transition-state theory, at kT/h over the highest in free energy of the top and the two sides, with no tunnelling, diffusion or count of equivalent paths. Where two fragments meet, a constant is per site, and is to be multiplied by both coverages. The adsorbate's atoms vibrate harmonically on a rigid slab, with imaginary modes and those under 50 cm⁻¹ raised to that, which understates the entropy of what is loosely bound.", "°C": [200, 300, 400], "forward": {"rev-vdW-DF2_zero_point_change_to_the_top_eV": -0.04, "rev-vdW-DF2_prefactor_over_the_top_at_300_°C_per_s": "1.4e+12", "log10_rate_constant_per_s": {"rev-vdW-DF2": [6.8, 7.9, 8.8], "r²SCAN+rVV10": [6.3, 7.6, 8.4], "optB88-vdW": [6.2, 7.4, 8.4], "RPBE": [6.0, 7.3, 8.0], "range": [0.8, 0.6, 0.8], "range_without_RPBE": [0.6, 0.5, 0.4]}}, "backward": {"rev-vdW-DF2_zero_point_change_to_the_top_eV": -0.02, "rev-vdW-DF2_prefactor_over_the_top_at_300_°C_per_s": "1.7e+12", "log10_rate_constant_per_s": {"rev-vdW-DF2": [13.0, 13.1, 13.1], "r²SCAN+rVV10": [13.0, 13.1, 13.1], "optB88-vdW": [13.0, 13.1, 13.1], "RPBE": [13.0, 13.1, 12.9], "range": [0.0, 0.0, 0.2], "range_without_RPBE": [0.0, 0.0, 0.0]}}}, "in_rev-vdW-DF2": {"apart": {"Rh(Me-amd)(CO)*": "Rh to 3 Rh; N to 1 Rh (×2); C to 1 Rh", "Rh(Me-amd)*": "Rh to 4 Rh; N to 1 Rh (×2)", "CO*": "C to 3 Rh"}, "along_the_path": {"before": {"eV_against_the_top_on_the_structures_mesh": -0.04, "parting_Rh1–O18_Å": 2.25, "bonded": "Rh to 3 Rh; N to 1 Rh (×2); C to 3 Rh"}, "top": {"eV_against_the_top_on_the_structures_mesh": 0.0, "parting_Rh1–O18_Å": 2.71, "bonded": "Rh to 3 Rh; N to 1 Rh (×2); C to 3 Rh"}, "after": {"eV_against_the_top_on_the_structures_mesh": -0.03, "parting_Rh1–O18_Å": 3.29, "bonded": "Rh to 3 Rh; N to 1 Rh (×2); C to 3 Rh"}}, "at_the_top": {"bonds_to_the_slab_Å": {"Rh1–Rh(s)": [2.44, 2.59, 2.81], "N6–Rh(s)": [2.05], "N12–Rh(s)": [2.12], "C17–Rh(s)": [2.03, 2.06, 2.08]}, "own_bonds_Å": {"C2–N6": 1.47, "N6–C7": 1.32, "C7–C8": 1.51, "Rh1–N12": 2.08, "C7–N12": 1.41, "N12–C13": 1.48, "C17–O18": 1.22}, "bader_charge_e": -0.44, "bader_charges_e": {"Rh1": 0.26, "C2": 0.31, "N6": -1.04, "C7": 0.89, "C8": 0.02, "N12": -0.93, "C13": 0.29, "C17": 0.63, "O18": -1.09}, "work_function_eV": {"clean": 5.43, "with_it": 4.03}, "d_band_centre_of_the_bonded_atoms_when_clean_eV": -1.77, "largest_move_of_a_slab_atom_Å": 0.15, "wavenumbers_cm-1": "55i 60 80 98 101 112 154 161 174 178 191 200 236 252 267 318 326 366 398 407 443 506 538 597 776 933 986 997 1064 1074 1078 1086 1115 1253 1348 1366 1379 1398 1399 1414 1420 1433 1454 1467 1552 2892 2899 2928 2956 2961 2982 2983 3021 3059", "structure_Å": "Rh1 0.00 0.00 2.04; C2 -0.53 4.33 2.95; H3 0.53 4.16 3.22; H4 -1.12 4.50 3.87; H5 -0.58 5.23 2.34; N6 -1.05 3.20 2.18; C7 -1.30 2.07 2.83; C8 -1.13 2.01 4.33; H9 -1.97 2.51 4.84; H10 -0.21 2.51 4.63; H11 -1.08 0.98 4.69; N12 -1.84 0.96 2.15; C13 -2.84 0.18 2.93; H14 -3.74 0.79 3.09; H15 -3.12 -0.70 2.33; H16 -2.45 -0.17 3.89; C17 2.90 -0.41 1.40; O18 2.63 -0.33 2.58; Rh(s) -1.07 -1.22 0.02; Rh(s) 1.59 -1.21 0.06; Rh(s) 0.33 1.20 -0.06; Rh(s) -1.06 3.47 0.15; Rh(s) -2.39 1.15 0.11; Rh(s) 4.33 -1.19 0.13; Rh(s) 3.01 1.19 0.07"}}, "notes": ["In rev-vdW-DF2, r²SCAN+rVV10, optB88-vdW, RPBE the top lies below the reactants or the products, so the barrier is only the rise to the higher of those."], "run_times": ["a search for a fragment's poses with the learned potential PET-MAD (82 atoms): 786 s on 16 vCPUs (Intel Xeon).", "a search for a step's saddles with the learned potential PET-MAD (82 atoms): 1,245 s on 16 vCPUs (AMD EPYC).", "rev-vdW-DF2 search for a saddle and its ends in our DFT code, with the learned potential PET-MAD choosing the steps, 2 runs (82 atoms): 471 to 878 s each on 16 vCPUs (AMD EPYC, Intel Xeon).", "rev-vdW-DF2 relaxation of a slab in our DFT code (64 atoms): 27 s on 16 vCPUs (AMD EPYC).", "rev-vdW-DF2 single point on a slab in our DFT code, with a search for lower electronic states, 3 runs (64 to 82 atoms): 18 to 287 s each on 16 vCPUs (AMD EPYC).", "r²SCAN+rVV10 single point on a slab in our DFT code, with a search for lower electronic states, 2 runs (64 to 82 atoms): 101 to 269 s each on 16 vCPUs (AMD EPYC, Intel Xeon).", "optB88-vdW single point on a slab in our DFT code, with a search for lower electronic states, 2 runs (64 to 82 atoms): 40 to 104 s each on 16 vCPUs (AMD EPYC).", "RPBE single point on a slab in our DFT code, with a search for lower electronic states, 2 runs (64 to 82 atoms): 29 to 157 s each on 16 vCPUs (AMD EPYC, Intel Xeon).", "searches for saddles and their ends with a learned potential, and not DFT (82 atoms): 17 s on one shared H100.", "rev-vdW-DF2 force constants of an adsorbate by finite differences in our DFT code, 3 runs (82 atoms): 592 to 988 s each on 16 vCPUs (AMD EPYC, Intel Xeon)."]}